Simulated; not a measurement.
{"formula": "Ca3MgAg", "space_group": "P2_1/m", "property": "optical response and colour of a metal", "method": {"name": "r²SCAN", "program": "dft", "known_error": "In our tests on 21 metals, its reflectance near 633 nm missed the measured one by 4 percentage points in the median, but by 19 to 28 in copper, TiN and AuAl₂, and in an earlier test by 38 in VN."}, "notes": ["The spectrum is that of independent particles, without local fields or spin–orbit coupling. The free electrons' damping isn't calculated, but taken as 0.1 eV. The transitions between bands are smeared by 0.1 eV, and their lifetimes, which would smooth peaks and dips, are left out.", "A reflectance is a flat surface's at normal incidence, and the colour is that of its mirror reflection in daylight. They and ε are means over polarisations. The film is free-standing and has that mean ε, and the sunlight is AM1.5G. The sphere is far smaller than the wavelength, and a value for a range is a mean over photon energy.", "r²SCAN puts the filled d bands of Ag too high, so any transitions from them begin too low, in a true metal by some tenths of an eV.", "The lowest plasmon is taken as the first energy at which ε₁ rises through zero with an ε₂ under 2, or under 5 if that zero is sharp. The strongest peak of energy loss can lie far higher. Over 8 eV ε₁ often grazes zero, so the plasmon can be many eV wide, and another zero could have counted. Its energy hasn't been tested against measurement."], "structure": {"cell": {"a": 8.006, "b": 4.906, "c": 8.918, "beta": 111.48}, "sites": [["Ca", "2e", 0.0535, 0.25, 0.2357], ["Ca", "2e", 0.3163, 0.25, 0.9312], ["Ca", "2e", 0.6454, 0.25, 0.4016], ["Mg", "2e", 0.6831, 0.25, 0.8118], ["Ag", "2e", 0.0591, 0.25, 0.5855]], "relaxed_in": "r²SCAN", "starting_structure": "a calculated one from the Alexandria database"}, "values": {"unscreened_plasma_energy_of_free_electrons_eV": 3.58, "least_unscreened_plasma_energy_over_polarisations_eV": 2.93, "polarisation_of_plasmon_and_onset": "in the direction in which the crystal conducts best", "lowest_plasmon_eV": 9.31, "interband_onset_eV": null, "reflectance_percent": {"450 nm": 68, "550 nm": 75, "633 nm": 78, "650 nm": 78}, "permittivity_at_633_nm": {"ε1": -11, "ε2": 5.5}, "interband_ε2": {"0.5 eV": 81, "0.75 eV": 51, "1 eV": 29, "1.25 eV": 16, "1.5 eV": 10, "2 eV": 5.1, "3 eV": 2.1, "5 eV": 3.1}, "plasmonic_quality_−ε1/ε2_at_633_nm": 2.0, "colour_CIELAB": {"L*": 89, "a*": 0, "b*": 6, "C*": 6}, "sunlight_absorbed_by_an_opaque_piece_percent": 23, "daylight_through_a_10_nm_film_percent": 56, "width_of_hyperbolic_range_eV": 0.0, "absorption_of_a_small_sphere_in_water_um2_per_um3": {"400 to 700 nm": 63, "700 to 1350 nm": 4.1}, "mean_interband_ε2_from_800_to_2500_nm": 34}, "ground_state": {"method": "r²SCAN", "program": "dft", "energy_above_hull_meV_per_atom": 69, "magnetic_order": "none"}, "notes_on_the_results": {"notes": ["The free electrons' plasma energy is 3.58 eV (4.3 along b, 3.4 nearly perpendicular to the bc plane and 2.9 at 10° from c). The plasmon is given for light polarised in the direction in which the crystal conducts best. With the transitions between bands, the lowest plasmon lies at 9.31 eV, where that polarisation's ε₁ rises through zero and ε₂, with the free electrons' part, is 0.37.", "Up to 8 eV, the mean ε₂ of the transitions between bands has a local peak of 3.5 at 5.3 eV. For light polarised in the direction in which the crystal conducts best, the ε₂ of the transitions between bands is already over 1 at 0.3 eV, the lowest energy that is looked at, so no onset is given. A clear window, in which it stays under 1 just above the plasmon, is looked for only where the plasmon lies under 5 eV.", "At 633 nm, depending on the polarisation, the reflectance runs from 76 to 80%, a contrast of 4 points.", "Between 0.5 and 5 eV, a small sphere of it in water absorbs with its most prominent peak at 3.08 eV, where its cross-section for each volume is 150 μm² per μm³ and ε is −3.3 + 1.7i for the polarisation that absorbs most. The sphere's plasmon needs ε₁ near −3.5 and a small ε₂.", "From 4.28 eV to 5.45 eV, ε₁ is negative for one polarisation and positive for another. But to count as hyperbolic it has to be larger in size than ε₂ in both, and no such range is 0.05 eV wide. Within that stretch it comes nearest at 4.44 eV, where ε is −0.63 + 2.3i along b and 0.50 + 1.8i at 6° from c."]}, "run_times": {"this_property": ["r²SCAN single point with independent-particle optics (10 atoms, 200 k-points, 100-point k-mesh for the optics, 180 bands, k·p interpolation between the k-points): 60 s on 16 vCPUs (AMD EPYC)."]}}